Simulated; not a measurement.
{"formula": "K3La3TiS8", "space_group": "R-3m", "property": "Bader charges", "method": {"name": "r²SCAN+rVV10, with Bader's analysis of the density", "program": "our DFT code", "known_error": "In our tests on over 100 crystals, our DFT code's and VASP's mean charges of an element differed by 0.01 e in the median, and by about 0.3 e at most, in perchlorates, where our DFT code's match a calculation with all the electrons."}, "notes": ["Sites are numbered by element in the order of the structure's list, and are given only where an element's atoms differ by 0.05 e or more.", "A Bader charge is not an oxidation state: in a salt it's usually smaller, and in an alloy it also counts how the atoms share the space.", "Our own script averages the atoms' charges, and gives any maximum of the density on a bond between two like atoms of a non-metal or metalloid to those atoms.", "The remaining notes are on the crystal's structure and ground state.", "The gap in r²SCAN+rVV10 is typically 20 to 30% too narrow, by our tests."], "structure": {"cell": {"a": 8.22, "c": 22.055}, "sites": [["K", "9d", 0.5, 0, 0.5], ["La", "9e", 0.5, 0, 0], ["Ti", "3a", 0, 0, 0], ["S", "6c", 0, 0, 0.2614], ["S", "18h", 0.146, 0.854, 0.0636]], "relaxed_in": "r²SCAN+rVV10", "starting_structure": "a calculated one from the Alexandria database"}, "values": {"mean_charges_e": {"K": 0.81, "La": 1.91, "Ti": 1.93, "S": -1.26}, "charges_of_unlike_sites_e": {"S1": -1.34, "S2": -1.24}, "mean_basin_volumes_Å3": {"K": 21.5, "La": 21.6, "Ti": 9.4, "S": 34.1}}, "ground_state": {"method": "r²SCAN+rVV10", "program": "our DFT code", "energy_above_hull_meV_per_atom": 73, "magnetic_order": "none"}, "notes_on_the_results": {"notes": ["The basins leave out 4% of the cell, where the density is under 0.001 electrons per bohr³."]}, "run_times": {"this_property": ["Our DFT code, r²SCAN+rVV10 single point with Bader charges (15 atoms, 108 k-points): 51 s on 4 vCPUs (Intel Xeon)."]}}